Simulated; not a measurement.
{"formula": "Ru2TiSn", "space_group": "Fm-3m", "property": "point defect", "of": {"defect": "Ti vacancy"}, "method": {"name": "r²SCAN supercell at one k-point, searched from several starting structures in PBEsol, corrected for its size, and set against HSE06's band edges", "program": "VASP 6.6.1, with our DFT code for the band edges and the permittivity, and pydefect 0.10.1 for the correction"}, "notes": ["Charges from +2 to −4 were calculated, in a supercell of 52 atoms whose images lie 9.9 Å apart. There, at one mean-value k-point, away from Γ, VASP relaxed eleven defect structures with PBEsol, and then, with r²SCAN, the best at each charge that the defect held. A relaxation stops, often at its first step in the second functional, once it is predicted to gain under 4 meV more in the first or 8 meV in the second, and that gain is counted. One that runs out of steps may have up to 50 meV left. The size correction (after Kumagai and Oba) uses a static permittivity of 58, from our DFT code's perturbation theory with r²SCAN. That functional gives this crystal a direct gap of only 0.23 eV, so the permittivity is a rough one, from a coarse k-mesh that avoids the points of high symmetry.", "The remaining notes are on the crystal's structure and ground state.", "In an intermetallic compound, boride, carbide or silicide of a transition metal, the gap in r²SCAN can be too wide as well as too narrow."], "caution": "Some of these results are doubtful; see the notes after them.", "structure": {"cell": {"a": 6.252}, "sites": [["Ru", "8c", 0.25, 0.25, 0.25], ["Ti", "4a", 0, 0, 0], ["Sn", "4b", 0.5, 0.5, 0.5]], "relaxed_in": "r²SCAN", "starting_structure": "a calculated one from the Materials Cloud three-dimensional crystals database, as copied in the data set Massive Atomic Diversity"}, "values": {"host_band_gap_eV": 0.67, "stable_charges": [-3, -4], "further_charges_may_be_stable": true, "transition_levels": [{"charges": "-3/-4", "above_valence_band_eV": null, "below_conduction_band_eV": null}], "formation_energy_with_fermi_level_at_valence_band_top_eV": {"-3": null, "-4": 1.21}, "formation_energy_with_fermi_level_in_mid_gap_eV": -0.12, "growth_for_these_energies": {"favours_the_defect": "most", "chemical_potentials_from_elements_at_0_K_eV": {"Ti": -2.34}, "in_equilibrium_with": ["elemental Ru", "solid Ru₂Sn₃ from the Materials Project"]}, "opposite_growth": {"chemical_potentials_from_elements_at_0_K_eV": {"Ti": -0.76}, "in_equilibrium_with": ["elemental Sn", "solid TiRu from the Materials Project"], "adds_to_formation_energy_eV": 1.58}}, "ground_state": {"method": "r²SCAN", "program": "our DFT code", "energy_above_hull_meV_per_atom": 0, "magnetic_order": "none"}, "notes_on_the_results": {"notes": ["Aligned by the mean electrostatic potential, HSE06's valence-band top lies 0.22 eV below r²SCAN's, and its conduction-band bottom 0.29 eV above r²SCAN's, whose gap is 0.16 eV with the supercell's settings. These values leave out spin–orbit coupling, which hardly changes the ground state's gap. Unless it is said below, a deep level stays put while those edges move, so its depth changes by that edge's shift.", "The level (−3/−4) isn't settled: at a charge of −3, its hole might trap itself in so polar a crystal, and no distortion that would trap it was calculated. It isn't known whether the defect can turn positive.", "At a charge of −4, its 8 nearest Ru (at first 2.71 Å away) move about 0.05 Å outwards, and its 6 nearest Sn (at first 3.13 Å away) move about 0.1 Å inwards.", "These further numbers aren't settled. With a calculated band mass of 0.27 free-electron masses, a hydrogen-like model would bind the hole at a charge of −3 by roughly 0.018 eV.", "Whether a charge more positive than −3 is stable isn't known, since that turns on an energy that this method can't give.", "These numbers aren't settled, and are only for information. With the Fermi level at the valence-band top, the formation energy came out at 1.18 eV or less at a charge of 0, 1.18 eV or less at −1, 1.18 eV or less at −2 and 1.19 eV or less at −3. A bound isn't a run's energy, but that of the next charge with a weakly bound carrier added.", "With the Fermi level less than 0.37 eV below the conduction-band bottom its energy is below zero, so it would form until it had pushed the Fermi level back."], "on_the_method": {"known_error": "This sort of defect wasn't checked systematically, but donors' levels deeper than 0.1 eV were 0.4 eV from measured ones on average, and anion vacancies' 0.6 eV; formation energies were 0.5 eV off for Schottky and Frenkel pairs, nearly all in halides, and a like calculation of neutral oxygen vacancies was 0.8 eV off."}}, "run_times": {"this_property": ["Our DFT code, r²SCAN single point (4 atoms, 5×5×5 k-mesh): 4 s on 4 vCPUs (Intel Xeon Platinum 8259CL).", "Our DFT code, HSE06 single point (4 atoms, 6×6×6 k-mesh): 9 s on 16 vCPUs (AMD EPYC).", "Our DFT code, HSE06 single point with band energies (4 atoms, 6×6×6 k-mesh, bands at 2 k-points): 22 s on 16 vCPUs (AMD EPYC).", "Our DFT code, r²SCAN single point with band energies (4 atoms, 7×7×7 k-mesh, bands at 4 k-points): 4 s on 4 vCPUs (AMD EPYC).", "Our DFT code, r²SCAN DFPT permittivity and Born charges with their ground state (4 atoms, 5×5×5 k-mesh): 42 s on 4 vCPUs (AMD EPYC).", "Our DFT code, r²SCAN DFPT Γ-point phonons with their ground state (4 atoms, 5×5×5 k-mesh): 69 s on 4 vCPUs (AMD EPYC).", "pydefect, finite-size charge corrections, 10 runs: 2 to 3 s each on 4 vCPUs (AMD EPYC), summing to 27 s.", "Its runs, timed or not, include those on the perfect crystal, and any on an element, but not those behind its hull of competing phases."]}}